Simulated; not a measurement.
{"formula": "BaAg2S2", "space_group": "P-3m1", "property": "point defect", "of": {"defect": "Cl on S's site"}, "method": {"name": "r²SCAN supercell at one k-point, searched from several starting structures in PBEsol, corrected for its size, and set against HSE06's band edges", "program": "VASP 6.6.1, with our DFT code for the band edges and the permittivity, and pydefect 0.10.1 for the correction"}, "notes": ["Charges from +1 to −1 were calculated, in a supercell of 50 atoms whose images lie 10.5 Å apart. There, at one mean-value k-point, away from Γ, VASP relaxed eleven defect structures with PBEsol, and then, with r²SCAN, the best at each charge that the defect held. A relaxation stops, often at its first step in the second functional, once it is predicted to gain under 4 meV more in the first or 8 meV in the second, and that gain is counted. One that runs out of steps may have up to 50 meV left. The size correction (after Kumagai and Oba) uses a static permittivity of 13.4 to 15.9 by axis.", "Only the nearest neighbours are listed, so longer bonds may be left out.", "The remaining notes are on the crystal's structure and ground state.", "A real form can lie above another if it is made at high pressure or temperature. DFT can also misrank two forms, as r²SCAN puts rutile above anatase, and hcp Co above bcc.", "r²SCAN puts Cu's and Ag's filled d levels too high, so such a compound's gap is typically 0.6 to 1.1 eV too narrow, and can close."], "caution": "Some of these results are doubtful; see the notes after them.", "structure": {"cell": {"a": 4.385, "c": 7.241}, "sites": [["Ag", "2d", "1/3", "2/3", 0.3764], ["Ba", "1a", 0, 0, 0], ["S", "2d", "1/3", "2/3", 0.7441]], "relaxed_in": "r²SCAN", "starting_structure": "a measured one from the Crystallography Open Database"}, "values": {"host_band_gap_eV": 1.97, "stable_charges": [1, 0], "transition_levels": [{"charges": "+1/0", "above_valence_band_eV": 1.95, "below_conduction_band_eV": 0.01, "kind": "shallow donor"}], "formation_energy_with_fermi_level_at_valence_band_top_eV": {"+1": -0.14, "0": 1.81}, "formation_energy_with_fermi_level_in_mid_gap_eV": 0.84, "growth_for_these_energies": {"favours_the_defect": "most", "chemical_potentials_from_elements_at_0_K_eV": {"Cl": -2.22, "S": -0.44}, "in_equilibrium_with": ["the phases into which the crystal would decompose, in its place", "elemental Ag", "solid BaS from the Materials Project", "solid BaAg₈S₅ from the Materials Project", "solid BaCl₂ from the Materials Project"]}}, "ground_state": {"method": "r²SCAN", "program": "our DFT code", "energy_above_hull_meV_per_atom": 26, "magnetic_order": "none"}, "notes_on_the_results": {"notes": ["Aligned by the mean electrostatic potential, HSE06's valence-band top lies 0.47 eV below r²SCAN's, and its conduction-band bottom 0.19 eV above r²SCAN's, whose gap is 1.30 eV with the supercell's settings. Unless it is said below, a deep level stays put while those edges move, so its depth changes by that edge's shift.", "The level (+1/0) is shallow: no deeper state of its electron was found by a search that began in PBEsol, and a hydrogen-like model with a calculated band mass of 0.22 free-electron masses binds it by roughly 0.013 eV.", "At a charge of +1, it has 4 Ag at 2.85 to 3.47 Å and 3 Ba at 3.12 to 3.15 Å, where S had 4 Ag at 2.67 Å and 3 Ba at 3.14 Å, and 3 Ag atoms have moved 0.7 Å away from the defect's site.", "These energies put the crystal 7 meV per atom above its competing phases of other formulas, which is within the functional's error, so it is taken as level with them, which narrows the chemical potentials' range or fixes them.", "At a charge of 0 at least one starting structure didn't settle, or rearranged the whole cell, and is left out. At a charge of −1 the extra electrons spread widely from each of the search's usual starting structures that settled in PBEsol, whose conduction band lies too low. So four distorted starting structures were relaxed again at a k-point where that band lies 0.68 eV higher. The lowest structure that kept those electrons localised was relaxed in r²SCAN at the usual k-point, and kept them there too.", "With the Fermi level at the valence-band top, the formation energy is 4.58 eV at a charge of −1. By these runs that charge is never stable, and in a larger cell the defect may not keep it.", "Cl₂ is taken as no richer than at 1000 K and 1 bar, and all else is at 0 K. With the Fermi level less than 0.14 eV above the valence-band top its energy is below zero, so it would form until it had pushed the Fermi level back.", "The remaining notes are on the crystal's structure and ground state.", "The crystal lies 26 meV per atom above another structure of this formula, one from our own calculations in space group R-3."], "on_the_method": {"known_error": "Twenty donors' levels were 0.15 eV from measured ones on average, but the seven deeper than 0.1 eV were 0.4 off and the worst 1.4; formation energies were 0.5 eV off for Schottky and Frenkel pairs, nearly all in halides, and a like calculation of neutral oxygen vacancies was 0.8 eV off."}}, "run_times": {"this_property": ["Our DFT code, r²SCAN single point (5 atoms, 108 k-points): 7 s on 4 vCPUs (Intel Xeon).", "Our DFT code, HSE06 single point (5 atoms, 144 k-points): 25 s on 16 vCPUs (Intel Xeon).", "Our DFT code, r²SCAN single point with band energies (5 atoms, 196 k-points, bands at 4 k-points): 9 s on 4 vCPUs (Intel Xeon).", "Our DFT code, r²SCAN DFPT Γ-point phonons, permittivity and Born charges with their ground state (5 atoms, 240 k-points, further k-points of its own for the field's response): 23 s on 16 vCPUs (AMD EPYC).", "pydefect, finite-size charge corrections, 11 runs: 2 to 3 s each on 4 vCPUs, summing to 26 s.", "Its runs, timed or not, include those on the perfect crystal, and any on an element, but not those behind its hull of competing phases."]}}